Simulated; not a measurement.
{"material": "amorphous SiO₂/largely crystalline HfO₂ with an oxide layer of 50% C and 50% Ca", "family": "dipole layers between amorphous silica and largely crystalline hafnia", "design": {"dopant": "C", "codopant": "Ca", "share": 50}, "added_cations_1e14_per_cm2": {"C": 3.63, "Ca": 3.63}, "method": "Learned potentials made this structure. NEP89 quenched the two films, and PET-MAD relaxed them, and then, with every mass set to 25 u, melted the middle of the stack at 5000 K, held it at 3200 K for 4.5 ps, cooled it to 1400 K in 9 ps and then to 100 K, and relaxed it. r²SCAN at 500 eV (PAW, Γ point, dipole correction) then relaxed it for up to 12 steps, towards 0.12 eV/Å. Atoms tagged 0 stayed where the potentials put them, and those tagged 2 moved as one body. The undoped stacks' and crystalline oxides' values were calculated beforehand in the DFT code, with the same PAW files. A threshold shift is the vacuum step of a blank, which is the same stack with a layer of HfO₂, less this stack's. In trials with C alone, no chain of bonds joined the silica to the hafnia in 12 of 16 cells. The shift of such a cell is that of two separate faces with the oxide between them, and not of a bonded gate stack. About half of the carbon was free CO₂.", "check_against_measurements": "This method missed its check: for six elements, differences between mean shifts were 0.32 V off, where 0.25 was allowed and predicting no change gives 0.44. That supports a large change's direction, and not its size. The other quantities are unchecked. No measured shift was compared for C. No measured shift was compared for Ca.", "limits": "There is no silicon channel, gate metal or fixed charge, and the layer was put at the interface by hand. The potentials have no explicit long-range electrostatics. PET-MAD's energies favour large dipoles more than r²SCAN's do, so it probably exaggerates differences between layers. The slab's free faces can set its gap. The melt's height is fixed by an assumed volume for each oxide, which the added thickness mostly repeats.", "note": "This is one small glass. Its step scatters from glass to glass by 0.6 to 1.2 V, depending on the layer, so only the mean of many is a prediction. A state's shares are as the DFT code divides it among the atoms, and another division would give other shares.", "zero_of_the_shifts": "The blank only adds HfO₂ to HfO₂, which should shift nothing, yet its vacuum step lies 0.26 ± 0.05 V from that of the stack with no layer, for an unknown cause. So the zero of these shifts is unsure by about that much, and those from the blank were mostly more negative than the measured ones.", "threshold_shift_of_all_cells_V": {"mean": -0.777, "standard_error": 0.092, "cells": 124, "mean_from_the_stack_with_no_layer": -0.517}, "r2SCAN": {"vacuum_step_hafnia_less_silica_eV": -2.021, "slab_gap_eV": 3.702, "highest_filled_state_shares": {"O": 0.94, "Si": 0.04, "Hf": 0.0, "Ca": 0.01, "C": 0.0}, "lowest_empty_state_shares": {"O": 0.4, "Si": 0.0, "Hf": 0.6, "Ca": 0.0, "C": 0.0}, "threshold_shift_V": 0.451, "largest_force_left_eV_per_angstrom": 1.376, "dopants": {"C": {"effective_coordination_number": 2.47, "oxygen_bond_angstrom": 1.227, "share_of_its_oxygens_on_Si": 0.0, "share_of_its_oxygens_on_Hf": 0.4}, "Ca": {"effective_coordination_number": 3.94, "oxygen_bond_angstrom": 2.313, "share_of_its_oxygens_on_Si": 0.25, "share_of_its_oxygens_on_Hf": 0.62}}, "Si_O_Si_bridges": 45, "oxygens_on_one_Si": 6, "O_O_bonds": 0}, "structure_from_the_learned_potentials": {"cell_angstrom": [10.5, 10.5, 30.0], "elements": "O Si Si O O Si Si O O Si O O O O O O Si Si O O O O O Si O O O O O Si O O Si Si Si O O O O O Si O Si O O Si O Si O O O O O O Si Si Si O Si O Si O O O O O Si Si Si O O O O O O O Hf O O Hf Hf O Hf O Hf O O Hf O O O Hf O O Hf O Hf O O Hf O O O O Hf O O O Hf Hf O O O Hf O Hf O Hf O O O Hf O Hf O Hf O O O Hf O O Hf O O Hf O Hf O O O Hf O O O O Ca O O O O O O O C Ca C Ca C O O C O Ca", "tags": "01110110100100100000110011110000010110001101001101000110001101001101100012212112121121211212222111121122221221122221211121122112121112212211212211111111111111111111", "positions_angstrom": [[3.617, 1.126, 7.611], [1.658, 1.3, 11.1], [8.235, 0.875, 12.224], [8.34, 0.989, 10.593], [2.63, 7.328, 5.785], [7.062, 5.866, 11.87], [4.3, 2.787, 14.406], [6.095, 4.151, 6.022], [7.519, 7.086, 12.87], [1.507, 3.139, 6.408], [9.418, 0.23, 6.239], [1.871, 8.32, 10.142], [2.141, 4.634, 6.168], [0.182, 6.115, 6.231], [6.015, 2.997, 10.451], [10.441, 2.784, 6.075], [6.279, 2.517, 6.212], [1.749, 6.162, 6.561], [7.219, 9.412, 7.09], [8.988, 1.961, 8.162], [8.356, 3.038, 15.109], [9.418, 1.495, 13.056], [2.459, 2.173, 5.511], [8.832, 9.543, 7.191], [6.692, 4.456, 12.564], [4.229, 8.602, 11.181], [8.841, 8.023, 10.816], [2.066, 7.869, 12.63], [9.32, 8.074, 6.795], [2.61, 7.685, 8.88], [4.846, 8.746, 6.552], [6.202, 2.205, 7.811], [6.778, 5.261, 7.012], [8.553, 8.287, 12.406], [9.443, 6.507, 7.167], [0.373, 1.078, 10.077], [6.866, 1.722, 12.584], [1.699, 2.822, 8.002], [9.465, 6.393, 8.798], [7.808, 2.2, 5.76], [0.699, 6.999, 12.692], [5.825, 6.46, 11.015], [3.26, 8.761, 6.328], [0.27, 6.303, 11.259], [5.09, 1.649, 5.495], [9.194, 1.832, 6.537], [2.892, 1.637, 10.087], [2.623, 8.865, 11.473], [9.324, 9.931, 8.69], [8.344, 5.468, 10.943], [3.969, 6.852, 9.194], [2.619, 8.9, 7.806], [6.53, 4.688, 8.512], [2.158, 10.364, 11.765], [6.048, 3.017, 12.065], [3.077, 2.262, 8.638], [6.088, 8.315, 7.458], [6.265, 6.781, 6.967], [9.412, 6.561, 10.378], [0.566, 5.994, 16.625], [3.602, 1.123, 5.981], [4.624, 2.955, 12.829], [8.343, 5.433, 6.668], [1.749, 6.509, 8.168], [7.993, 9.772, 12.623], [9.972, 7.98, 13.172], [5.746, 3.326, 8.889], [9.418, 0.904, 9.39], [5.047, 7.585, 10.177], [5.972, 8.356, 9.09], [3.092, 10.142, 5.478], [4.138, 3.494, 8.739], [6.262, 0.531, 18.53], [0.214, 7.909, 22.499], [0.262, 9.66, 24.453], [8.856, 0.004, 20.213], [1.628, 9.658, 22.978], [7.253, 1.046, 15.533], [1.174, 1.096, 18.73], [6.877, 2.651, 22.997], [10.472, 7.783, 20.279], [5.466, 0.906, 22.508], [4.84, 4.331, 16.877], [4.249, 5.823, 20.108], [9.469, 4.402, 24.089], [3.662, 8.201, 19.42], [8.321, 9.656, 24.519], [0.129, 4.377, 20.405], [9.459, 4.601, 17.292], [7.988, 4.401, 22.71], [6.152, 4.492, 18.374], [6.877, 6.152, 22.997], [3.064, 9.656, 24.513], [8.323, 6.156, 24.519], [1.628, 2.657, 22.976], [6.325, 9.609, 20.795], [5.338, 7.632, 20.362], [1.449, 2.42, 12.188], [0.656, 3.908, 15.928], [6.88, 9.653, 22.992], [1.09, 9.651, 20.703], [4.318, 2.913, 20.268], [5.507, 2.652, 24.469], [5.462, 4.401, 22.51], [1.627, 6.158, 22.978], [2.743, 7.909, 22.694], [6.702, 6.116, 20.865], [7.992, 7.903, 22.705], [9.467, 7.904, 24.088], [5.745, 4.36, 20.355], [3.558, 2.816, 17.496], [5.463, 7.897, 22.51], [8.322, 2.651, 24.522], [9.469, 0.905, 24.088], [5.508, 6.15, 24.469], [2.35, 9.694, 18.877], [0.212, 4.407, 22.497], [5.463, 1.086, 20.314], [9.056, 8.213, 18.943], [5.224, 8.347, 15.746], [0.264, 2.658, 24.454], [2.665, 2.503, 19.252], [6.726, 2.627, 20.871], [4.21, 4.406, 24.091], [5.506, 9.654, 24.46], [2.582, 6.283, 19.059], [1.444, 6.261, 20.842], [2.746, 0.906, 22.692], [1.451, 2.61, 20.942], [4.21, 7.905, 24.091], [1.269, 7.845, 18.72], [9.491, 5.954, 20.122], [10.435, 1.102, 20.4], [2.741, 4.41, 22.695], [0.263, 6.156, 24.455], [7.555, 9.567, 19.111], [0.216, 0.911, 22.497], [4.212, 0.904, 24.089], [2.818, 10.199, 17.073], [1.667, 4.362, 19.056], [7.994, 0.904, 22.702], [2.181, 5.569, 15.371], [3.065, 2.657, 24.505], [3.065, 6.159, 24.51], [0.965, 5.792, 13.744], [9.066, 9.735, 16.606], [10.412, 3.417, 13.203], [3.607, 6.986, 15.035], [3.2, 3.945, 14.892], [3.758, 1.346, 14.846], [9.521, 2.827, 20.04], [8.689, 7.521, 16.038], [3.216, 5.597, 17.249], [3.594, 0.567, 19.763], [7.777, 2.055, 15.29], [1.998, 1.633, 16.164], [10.497, 4.813, 16.65], [4.902, 0.032, 16.316], [4.787, 7.19, 15.588], [5.545, 3.203, 15.4], [5.46, 6.139, 15.95], [8.912, 8.621, 16.309], [6.442, 7.89, 18.768], [8.016, 6.158, 18.404]]}, "structure_after_r2SCAN": {"cell_angstrom": [10.5, 10.5, 30.0], "elements": "O Si Si O O Si Si O O Si O O O O O O Si Si O O O O O Si O O O O O Si O O Si Si Si O O O O O Si O Si O O Si O Si O O O O O O Si Si Si O Si O Si O O O O O Si Si Si O O O O O O O Hf O O Hf Hf O Hf O Hf O O Hf O O O Hf O O Hf O Hf O O Hf O O O O Hf O O O Hf Hf O O O Hf O Hf O Hf O O O Hf O Hf O Hf O O O Hf O O Hf O O Hf O Hf O O O Hf O O O O Ca O O O O O O O C Ca C Ca C O O C O Ca", "tags": "01110110100100100000110011110000010110001101001101000110001101001101100012212112121121211212222111121122221221122221211121122112121112212211212211111111111111111111", "positions_angstrom": [[3.617, 1.126, 7.611], [1.658, 1.28, 11.094], [8.221, 0.845, 12.23], [8.354, 0.974, 10.606], [2.63, 7.328, 5.785], [7.025, 5.842, 11.874], [4.14, 2.516, 14.151], [6.095, 4.151, 6.022], [7.48, 7.063, 12.881], [1.507, 3.139, 6.408], [9.418, 0.23, 6.239], [1.862, 8.313, 10.138], [2.141, 4.634, 6.168], [0.182, 6.115, 6.231], [6.079, 2.958, 10.415], [10.441, 2.784, 6.075], [6.279, 2.517, 6.212], [1.749, 6.162, 6.561], [7.219, 9.412, 7.09], [8.988, 1.961, 8.162], [8.209, 3.27, 14.87], [9.405, 1.428, 13.091], [2.459, 2.173, 5.511], [8.832, 9.543, 7.191], [6.586, 4.438, 12.544], [4.214, 8.589, 11.189], [8.768, 7.997, 10.805], [2.029, 7.844, 12.626], [9.32, 8.074, 6.795], [2.61, 7.685, 8.88], [4.846, 8.746, 6.552], [6.202, 2.205, 7.811], [6.778, 5.261, 7.012], [8.505, 8.266, 12.394], [9.443, 6.507, 7.167], [0.37, 1.087, 10.075], [6.868, 1.715, 12.58], [1.699, 2.822, 8.002], [9.465, 6.393, 8.798], [7.808, 2.2, 5.76], [0.657, 6.983, 12.662], [5.823, 6.462, 11.0], [3.26, 8.761, 6.328], [0.254, 6.332, 11.21], [5.09, 1.649, 5.495], [9.194, 1.832, 6.537], [2.89, 1.623, 10.083], [2.605, 8.843, 11.475], [9.324, 9.931, 8.69], [8.334, 5.443, 10.981], [3.969, 6.852, 9.194], [2.619, 8.9, 7.806], [6.53, 4.688, 8.512], [2.131, 10.34, 11.766], [6.028, 2.974, 12.017], [3.077, 2.262, 8.638], [6.088, 8.315, 7.458], [6.265, 6.781, 6.967], [9.374, 6.547, 10.37], [0.318, 5.51, 16.522], [3.602, 1.123, 5.981], [4.538, 2.804, 12.616], [8.343, 5.433, 6.668], [1.749, 6.509, 8.168], [7.94, 9.748, 12.62], [9.932, 7.962, 13.145], [5.746, 3.326, 8.889], [9.416, 0.903, 9.387], [5.042, 7.588, 10.173], [5.972, 8.356, 9.09], [3.092, 10.142, 5.478], [4.138, 3.494, 8.739], [6.184, 0.089, 18.266], [-0.0, 7.46, 22.18], [0.048, 9.211, 24.135], [8.944, -0.94, 19.995], [1.414, 9.209, 22.66], [7.514, 1.14, 15.531], [0.978, 0.608, 18.412], [6.663, 2.202, 22.679], [10.182, 7.478, 19.914], [5.252, 0.457, 22.19], [4.633, 3.941, 16.63], [4.049, 5.394, 19.86], [9.255, 3.953, 23.771], [3.492, 7.754, 19.112], [8.107, 9.207, 24.2], [-0.111, 3.91, 20.064], [9.522, 3.889, 17.387], [7.774, 3.952, 22.392], [5.968, 4.058, 18.096], [6.663, 5.703, 22.678], [2.85, 9.207, 24.195], [8.109, 5.706, 24.2], [1.414, 2.208, 22.658], [6.188, 9.16, 20.483], [5.149, 7.182, 20.07], [1.464, 2.378, 12.213], [0.504, 3.502, 15.664], [6.666, 9.204, 22.674], [1.041, 9.225, 20.437], [4.119, 2.462, 19.941], [5.293, 2.202, 24.151], [5.248, 3.952, 22.192], [1.413, 5.709, 22.66], [2.529, 7.46, 22.376], [6.51, 5.663, 20.553], [7.778, 7.454, 22.387], [9.253, 7.455, 23.77], [5.518, 3.909, 20.067], [3.354, 2.396, 17.181], [5.249, 7.448, 22.192], [8.108, 2.202, 24.204], [9.255, 0.456, 23.769], [5.294, 5.701, 24.151], [2.208, 9.264, 18.544], [-0.002, 3.958, 22.179], [5.294, 0.63, 20.005], [8.858, 7.652, 18.397], [5.158, 7.984, 15.474], [0.05, 2.208, 24.136], [2.466, 2.051, 18.931], [6.524, 2.185, 20.562], [3.996, 3.956, 23.773], [5.293, 9.205, 24.142], [2.358, 5.893, 18.86], [1.218, 5.84, 20.549], [2.532, 0.457, 22.374], [1.247, 2.115, 20.619], [3.996, 7.456, 23.773], [1.067, 7.473, 18.432], [9.316, 5.557, 19.862], [10.265, 0.582, 20.109], [2.528, 3.961, 22.376], [0.049, 5.706, 24.137], [7.404, 9.038, 18.77], [0.002, 0.462, 22.178], [3.998, 0.455, 23.771], [2.726, 9.8, 16.75], [1.496, 3.914, 18.811], [7.78, 0.455, 22.384], [2.002, 5.242, 15.255], [2.851, 2.208, 24.187], [2.851, 5.71, 24.192], [0.849, 5.719, 13.66], [7.69, 8.898, 16.233], [10.332, 3.395, 13.079], [3.374, 6.748, 14.936], [3.081, 3.692, 14.68], [3.622, 1.048, 14.525], [9.299, 2.279, 19.837], [7.974, 6.654, 15.732], [3.022, 5.203, 17.054], [3.445, 0.13, 19.422], [7.848, 2.197, 15.172], [1.817, 1.155, 15.78], [10.386, 4.285, 16.555], [4.798, -0.307, 15.997], [4.603, 6.861, 15.386], [5.39, 2.85, 15.171], [5.221, 5.768, 15.721], [7.845, 7.765, 15.966], [6.267, 7.418, 18.477], [7.855, 5.604, 18.167]]}, "run_times": ["melt and quench of 2 cells with the learned potential PET-MAD, 64 runs (164 atoms): 2,156 to 4,932 s each on 4 vCPUs (AMD EPYC, Intel Xeon).", "r²SCAN relaxation, 125 runs (164 atoms): 141 to 1,114 s each on 16 vCPUs (AMD EPYC, Intel Xeon).", "HSE06 single point, 4 runs (164 atoms): 451 to 696 s each on 16 vCPUs (AMD EPYC)."]}